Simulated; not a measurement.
{"formula": "YNiC2", "space_group": "Amm2", "property": "optical response and colour of a metal", "method": {"name": "r²SCAN", "program": "dft", "known_error": "In our tests on 21 metals, its reflectance near 633 nm missed the measured one by 4 percentage points in the median, but by 19 to 28 in copper, TiN and AuAl₂, and in an earlier test by 38 in VN."}, "notes": ["The spectrum is that of independent particles, without local fields or spin–orbit coupling. The free electrons' damping isn't calculated, but taken as 0.1 eV. The transitions between bands are smeared by 0.1 eV, and their lifetimes, which would smooth peaks and dips, are left out.", "A reflectance is a flat surface's at normal incidence, and the colour is that of its mirror reflection in daylight. They and ε are means over polarisations. The film is free-standing and has that mean ε, and the sunlight is AM1.5G. The sphere is far smaller than the wavelength, and a value for a range is a mean over photon energy. The dip is the lowest clear local minimum from 390 to 750 nm, and its place is only rough.", "The lowest plasmon is taken as the first energy at which ε₁ rises through zero with an ε₂ under 2, or under 5 if that zero is sharp. The strongest peak of energy loss can lie far higher. Over 8 eV ε₁ often grazes zero, so the plasmon can be many eV wide, and another zero could have counted. Its energy hasn't been tested against measurement."], "structure": {"cell": {"a": 3.613, "b": 4.484, "c": 5.979}, "sites": [["Y", "2a", 0, 0, 0], ["Ni", "2b", 0.5, 0, 0.3902], ["C", "4e", 0.5, 0.1524, 0.7001]], "relaxed_in": "r²SCAN", "starting_structure": "a calculated one from the Materials Project"}, "values": {"unscreened_plasma_energy_of_free_electrons_eV": 3.22, "least_unscreened_plasma_energy_over_polarisations_eV": 1.89, "polarisation_of_plasmon_and_onset": "along a", "lowest_plasmon_eV": 15.72, "interband_onset_eV": 0.4, "reflectance_percent": {"450 nm": 32, "550 nm": 37, "633 nm": 44, "650 nm": 44}, "permittivity_at_633_nm": {"ε1": 6.9, "ε2": 16}, "dip_in_reflectance": {"wavelength_nm": 440, "reflectance_percent": 32}, "interband_ε2": {"0.5 eV": 3.8, "0.75 eV": 4.5, "1 eV": 5.2, "1.25 eV": 6.7, "1.5 eV": 11, "2 eV": 16, "3 eV": 9.3, "5 eV": 5.6}, "colour_CIELAB": {"L*": 68, "a*": 4, "b*": 7, "C*": 8}, "sunlight_absorbed_by_an_opaque_piece_percent": 58, "daylight_through_a_10_nm_film_percent": 35, "width_of_hyperbolic_range_eV": 0.68, "absorption_of_a_small_sphere_in_water_um2_per_um3": {"400 to 700 nm": 15, "700 to 1350 nm": 7.6}, "mean_interband_ε2_from_800_to_2500_nm": 6.2}, "ground_state": {"method": "r²SCAN", "program": "dft", "energy_above_hull_meV_per_atom": 0, "magnetic_order": "none"}, "notes_on_the_results": {"notes": ["The free electrons' plasma energy is 3.22 eV (4.6 along a, 2.6 along b and 1.9 along c). The plasmon is given for light polarised along a, where the crystal conducts best. That polarisation's ε₁ first rises through zero at 1.35 eV, but with an ε₂ of 5.2 that is too damped to count as a plasmon. The lowest zero that is sharp, or has little loss, is the plasmon at 15.72 eV.", "Up to 8 eV, the mean ε₂ of the transitions between bands has local peaks of 16 at 1.9 eV and 10 at 3.2 eV. For light polarised along a, the ε₂ of the transitions between bands first reaches 1 at 0.40 eV. A clear window, in which it stays under 1 just above the plasmon, is looked for only where the plasmon lies under 5 eV.", "At 633 nm, by axis, ε is 0.82 + 5.9i along a, 6.9 + 19i along b and 13 + 25i along c. Depending on the polarisation, it reflects 31% along a, 48% along b and 52% along c, a contrast of 22 points by the unrounded values.", "Between 0.5 and 5 eV, a small sphere of it in water absorbs with its most prominent peak at 1.20 eV, where its cross-section for each volume is 11 μm² per μm³ and ε is −3.4 + 4.5i for the polarisation that absorbs most. By 5 eV that cross-section has risen further, to 46. The sphere's plasmon needs ε₁ near −3.5 and a small ε₂.", "From 0.48 eV to 1.16 eV the crystal is hyperbolic: ε₁ is negative for one polarisation and positive for another, and in both larger in size than ε₂. The loss matters least at 0.91 eV, where ε is −14 + 5.5i along a, 14 + 7.0i along b and 15 + 5.7i along c. Its lower end is set by the positive ε₁, where ε is 8.0 + 8.1i along c. Its upper end is set by the negative ε₁, where ε is −4.3 + 4.5i along a."]}, "run_times": {"this_property": ["r²SCAN single point with independent-particle optics (4 atoms, 1,200 k-points, 27 empty bands): 4.3 min on 4 vCPUs (AMD EPYC)."]}}